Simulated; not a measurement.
{"formula": "AgIn5Sn", "space_group": "C2/c", "property": "Mössbauer parameters", "of": {"nucleus": "119Sn"}, "method": {"name": "r²SCAN", "program": "dft", "known_error": "In our tests its isomer shifts missed 27 measured ones by 0.12 mm/s on average, and its splittings were typically a quarter off, and too large for tin(II)."}, "notes": ["The parameters are for atoms at rest. Velocities are for the γ ray of 23.87 keV. The splitting has the sign of eQVzz, for the excited level's tabulated quadrupole moment Q of −132 mb (Stone, IAEA, INDC(NDS)-0833, 2021).", "The isomer shift is against CaSnO₃ or SnO₂, from the density at the nucleus by a straight line that is fitted to the measured shifts of 27 sites. How well it ranks similar crystals hasn't been tested.", "Spin–orbit coupling is left out, which can move the gradients at and beside In and Sn. In our tests it moved some heavy elements' by next to nothing, and Bi's in Bi₂Se₃ by over half.", "The remaining notes are on the crystal's structure and ground state.", "r²SCAN puts grey tin, the reference for Sn, about 0.1 eV per atom too far below white tin, the metal (against the real difference in Mehl et al., arXiv:2010.07168). So a metal's formation energy can be about 0.1 eV too high for each Sn atom, as our fit to measured intermetallics also finds, with a wide scatter. That changes its energy above the hull only where elemental Sn is a competing phase."], "structure": {"cell": {"a": 11.327, "b": 10.484, "c": 6.074, "beta": 97.31}, "sites": [["Ag", "4a", 0, 0, 0], ["In", "4e", 0, 0.2378, 0.25], ["In", "8f", 0.1439, 0.2042, 0.836], ["In", "8f", 0.2523, 0.0795, 0.444], ["Sn", "4e", 0, 0.5286, 0.25]], "relaxed_in": "r²SCAN", "starting_structure": "a calculated one from the Alexandria database"}, "values": {"sites": {"Sn": {"isomer_shift_mm_per_s": 2.71, "quadrupole_splitting_mm_per_s": -0.37, "Vzz_1e21_V_per_m2": 4.35, "asymmetry": 0.36, "Vzz_axis": "at 90° to its shortest bond (to In)"}}}, "ground_state": {"method": "r²SCAN", "program": "dft", "energy_above_hull_meV_per_atom": 76, "magnetic_order": "none"}, "notes_on_the_results": {"notes": ["At Sn, a coarser mesh of k-points changes the quadrupole splitting by 0.07 mm/s.", "By Löwdin's projections, Sn's valence shell holds 1.53 s and 2.35 p electrons, of which the p orbital along the axis of Vzz holds 0.76 electrons, and the two across it 0.80 each on average. These counts move charge from anions to cations, so they compare only between sites with like neighbours, and to about 0.03 electron. In our tests an imbalance of under 0.2 electron followed the gradient poorly. In a few test crystals an s electron was worth about +3.6 mm/s of shift, and a p electron −0.4."]}, "run_times": {"this_property": ["r²SCAN single point with electric field gradients, 2 runs (14 atoms): 13 s (256 k-points) and 25 s (540 k-points) on 16 vCPUs (AMD EPYC).", "r²SCAN single point (14 atoms, 256 k-points): 24 s on 16 vCPUs (AMD EPYC).", "Together these used 17 vCPU-minutes."]}}